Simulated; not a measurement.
{"formula": "Y4BiAs3", "space_group": "P6_3/mmc", "property": "orbital make-up of the electronic states", "method": {"name": "r²SCAN+rVV10, with Löwdin's projections of the states", "program": "our DFT code", "known_error": "In our tests on 61 crystals, our DFT code and VASP agreed within 0.05 eV on a centre and 1 point on a share nine times in ten, but another choice of orbitals often changes a share by 10 to 60% of itself, and typically moves a centre by 0.1 eV, or by 0.3 for an early metal's d and 0.7 for a metal's p."}, "notes": ["Our DFT code projects the states on free atoms' orbitals, made orthogonal by Löwdin's method, and our own script averages over energy, so counts and shares are approximate.", "A shell's centre is the mean energy of the middle 80% of its filled states, over all its element's atoms, and its marks are the means around their 10% and 90% points. Its count includes its share of the bonds, so a formally empty shell has one too.", "Energies are from the Fermi level, and states are counted down to −17 eV. A shell may have gaps between its marks, so its centre is a mean and needn't be a level. Weight in a distant band can pull a mark far out, and the centre too.", "Densities of states are of both spins, and are converged to about 5%, except beside narrow peaks and in dips. Those at the Fermi level are averaged over about 0.1 eV, so beside a steep edge they take in its tail.", "The rest of the states lies in shells that aren't named, such as most elements' outer s, or in no orbital, as between the atoms. Most metals' empty p shells aren't projected on, so their neighbours' counts and shares take in part of that weight.", "The d shell of Y is wide enough to take in part of the neighbours' states, so its weight in the filled states and at the Fermi level can be too high.", "These states are calculated without spin–orbit coupling, which would split Bi 6p."], "structure": {"cell": {"a": 4.157, "c": 27.838}, "sites": [["Y", "4e", 0, 0, 0.1767], ["Y", "4f", "1/3", "2/3", 0.059], ["Bi", "2c", "1/3", "2/3", 0.25], ["As", "2a", 0, 0, 0], ["As", "4f", "1/3", "2/3", 0.6197]], "relaxed_in": "r²SCAN+rVV10", "starting_structure": "a calculated one from the Alexandria database"}, "values": {"filled_shells": {"Y 4d": {"electrons_per_atom": 1.9, "centre_eV": null, "lower_mark_eV": null, "upper_mark_eV": -1.0}, "Bi 6s": {"electrons_per_atom": 1.6, "centre_eV": -10.46, "lower_mark_eV": -11.0, "upper_mark_eV": -9.7}, "Bi 6p": {"electrons_per_atom": 3.8, "centre_eV": -1.91, "lower_mark_eV": -3.5, "upper_mark_eV": -0.6}, "As 4s": {"electrons_per_atom": 1.5, "centre_eV": -10.72, "lower_mark_eV": -11.1, "upper_mark_eV": -10.2}, "As 4p": {"electrons_per_atom": 4.0, "centre_eV": -2.66, "lower_mark_eV": -3.9, "upper_mark_eV": -1.6}}, "states_at_the_fermi_level_per_eV_per_atom": 0.2, "mean_states_per_eV_per_atom_in_ranges_from_the_fermi_level": {"−1.5 to 0 eV": 0.27, "−0.3 to 0 eV": 0.2, "0 to 0.3 eV": 0.2, "0 to 1.5 eV": 0.31}, "shares_at_the_fermi_level_percent": {"Y 4d": 65, "Bi 6p": 24, "As 4p": 8, "the rest": 3}, "states_at_the_fermi_level_per_eV_per_atom_of_its_element": {"Y 4d": 0.26, "Bi 6s": 0.002, "Bi 6p": 0.39, "As 4s": 0.001, "As 4p": 0.044}}, "ground_state": {"method": "r²SCAN+rVV10", "program": "our DFT code", "energy_above_hull_meV_per_atom": 23, "magnetic_order": "none"}, "notes_on_the_results": {"notes": ["Part of Y 4d lies far down, among the s bands, which pull its lower mark down to −8.9 eV, and can pull its centre too, which comes out at −2.88 eV, so neither is given as a value.", "Within 1.5 eV of the Fermi level the density of states, per eV and atom and averaged over about 0.1 eV, is highest (0.62) at the lower end of that range. Within 1.5 eV of the Fermi level it is lowest (0.18) at +0.45 eV."]}, "run_times": {"this_property": ["Our DFT code, r²SCAN+rVV10 single point with density of states (16 atoms, 300 k-points, 972-point k-mesh for the density of states): 37 s on 16 vCPUs (AMD EPYC)."]}}